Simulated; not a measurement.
{"formula": "Pb3PoO4Br2", "space_group": "Amm2", "property": "refractive index and optical absorption", "method": {"name": "r²SCAN by independent particles, moved to HSE06's gap, without excitons, local fields, phonons or spin–orbit coupling", "program": "dft", "known_error": "In our tests on 54 crystals with direct gaps over 1.2 eV, it missed the refractive index measured below the gap by 3% on average, while Abbe numbers were about a quarter too high, and absorption near the edge was often only half the measured."}, "notes": ["If p, d or f levels of Pb and Po form a band edge, spin–orbit coupling mixes them, which can brighten a weak or forbidden transition, though not one that parity forbids, and can shrink the spread between polarisations.", "The onsets share the error of HSE06's gap. In our tests on ten halides of Tl or Pb, HSE06 without spin–orbit coupling missed the measured gap by 0.3 eV on average, either way.", "In our tests on five halides of Tl or Pb, HSE06's gap with the coupling was 0.4 to 1.0 eV narrower than the measured one.", "The remaining notes are on the crystal's structure and ground state.", "Nearly all the compounds of Po from which the hull is built are copies of like elements' compounds, so a missing competing phase is likelier than usual.", "Without spin–orbit coupling, the gap in r²SCAN of a compound of Pb, Bi or Po can be far wider than the real one, as it is in PbTe and Bi₂Te₃.", "With spin–orbit coupling a gap in r²SCAN is usually too narrow, so it needn't be nearer the real one than the gap without."], "caution": "Some of these results are doubtful; see the notes after them.", "values": {"refractive_index_at_long_wavelengths": 2.33, "electronic_permittivity": 5.44, "refractive_index_at_589_nm": 2.45, "refractive_index_at_589_nm_by_polarisation": {"along a": 2.49, "along b": 2.49, "along c": 2.35}, "birefringence_at_long_wavelengths": 0.126, "birefringence_at_589_nm": 0.142, "abbe_number": 15, "onset_of_direct_absorption_at_1_per_μm_eV": 3.07, "onset_above_band_gap_eV": 0.51, "onset_of_direct_absorption_at_10_per_μm_eV": 4.04, "direct_absorption_at_589_nm_per_μm": 0, "efficiency_of_an_ideal_solar_cell_0.5_μm_thick_by_direct_absorption_percent": 3.2}, "structure": {"cell": {"a": 5.688, "b": 5.689, "c": 13.05}, "sites": [["Pb", "2a", 0, 0, 0], ["Pb", "2a", 0, 0, 0.2988], ["Pb", "2b", 0.5, 0, 0.5007], ["Po", "2b", 0.5, 0, 0.8272], ["O", "8f", 0.2631, 0.2363, 0.8987], ["Br", "2a", 0, 0, 0.6572], ["Br", "2b", 0.5, 0, 0.1633]], "relaxed_in": "r²SCAN", "starting_structure": "a guess, made by putting other elements into another crystal's structure, with its cell estimated from like compounds, by learned potentials and a fit to DFT's volumes"}, "ground_state": {"method": "r²SCAN", "program": "dft", "energy_above_hull_meV_per_atom": 0, "magnetic_order": "none"}, "notes_on_the_results": {"notes": ["Every transition is moved up by 0.50 eV, which makes the least direct gap 2.97 eV, as in HSE06. The band gap in HSE06 is 2.56 eV, and without phonons nothing is absorbed between the two.", "The transition across r²SCAN's least direct gap, at Γ, is weak: its Kane energy 2|p|²/m is 0.96 eV, as a mean over polarisations (0.00 along a, 0.00 along b and 2.9 along c). The first transition at that point whose mean Kane energy is 1 eV or more lies 0.88 eV higher.", "Some polarisation reaches 1 per μm at 2.99 eV, and at 3.36 eV all of them do, a spread of 0.37 eV. By axis, it is first reached at 3.36 eV along a, 3.35 eV along b and 2.99 eV along c.", "Up to 10 eV, the mean ε₂, smoothed by 0.1 eV, has a peak of 8.6 at 6.0 eV.", "Sunlight (AM1.5G) offers 5.6 mA/cm² above the band gap of 2.56 eV, of which a film 500 nm thick on a mirror, with no reflection at its front, absorbs 1.6 by direct transitions. With only the radiative loss of a perfect absorber with that gap, a film's efficiency would be 3.2%. With so indirect a gap a real film also absorbs with a phonon's help, as silicon does, and could be far more efficient.", "Spin–orbit coupling, which is left out, narrows the least direct gap by 0.26 eV, and may move the onsets by as much. The Abbe number would be lower, with the edge so near to blue light."]}, "run_times": {"this_property": ["HSE06 single point with band energies (10 atoms, 48 k-points, bands at 6 k-points): 33 s on 16 vCPUs (Intel Xeon).", "r²SCAN single point with independent-particle optics, 2 runs (10 atoms, 96 k-points): 33 s (1 k-point for the optics, 17 empty bands) and 7.2 min (41 empty bands, k·p interpolation between the k-points) on 4 vCPUs (Intel Xeon).", "Together these used 40 vCPU-minutes."]}}